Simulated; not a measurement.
{"formula": "Fe3Al", "space_group": "Immm", "property": "magnetic ground state among collinear orders", "method": {"name": "r²SCAN", "program": "dft", "known_error": "On metals of V to Ni other than oxides and halides in our tests, it told rightly whether a magnet has a net moment or is an antiferromagnet in 82 of 96, made strong magnets' net moments 14% too large on average, and gave moments to 13 of 22 that have no magnetic order. Its competing phases and elements may have used one too. Put on one zero, their energies agreed within 0.13 meV per atom in nine of ten, but about one magnetic run in fifty ended in another state."}, "notes": ["The moments are spins alone, and a site's is that within a sphere whose radius is about 0.4 of its atom's shortest bond.", "A label such as Fe1 counts that element's sites, in the structure's order.", "Moments that are too large can reverse the polarisation's sign, as they do in iron.", "r²SCAN puts the magnetic metals Cr, Fe and Co too low in energy beside many of their compounds, so one that has been made can seem unstable, most of all where that element is among its competing phases.", "In our tests r²SCAN made most magnetic metals' net moments too large, a few by over half. A weak moment can be several times too large, and even a large one may not be real."], "caution": "Some of these results are doubtful; see the notes after them.", "structure": {"cell": {"a": 3.018, "b": 4.052, "c": 7.977}, "sites": [["Fe", "2a", 0, 0, 0], ["Fe", "4j", 0.5, 0, 0.2405], ["Al", "2c", 0.5, 0.5, 0]], "relaxed_in": "r²SCAN", "starting_structure": "a calculated one from the Alexandria database"}, "values": {"magnetic_order": "ferromagnetic", "kind_of_order_is_decided_in_this_method": true, "net_moment_μB_per_formula_unit": 7.43, "magnetisation_T": 1.78, "site_moments_μB": {"Fe1": 2.6, "Fe2": 2.68, "Al": -0.14}, "spin_polarisation_at_fermi_level_percent": -24, "list_of_orders": [{"order": "parallel spins", "energy_meV_per_magnetic_atom": 0}, {"order": "spins opposed in none of the Fe1–Fe2 pairs at 2.44 Å, half of the Fe2–Fe2 pairs at 2.53 Å and none at 4.14 Å", "energy_meV_per_magnetic_atom": 119}, {"order": "spins opposed in none of the Fe1–Fe2 pairs at 2.44 Å, half of the Fe2–Fe2 pairs at 2.53 Å and all at 4.14 Å", "energy_meV_per_magnetic_atom": 126}, {"order": "spins opposed in all of the Fe1–Fe2 pairs at 2.44 Å, none of the Fe2–Fe2 pairs at 2.53 Å and none at 4.14 Å", "energy_meV_per_magnetic_atom": 321}]}, "measured": ["Measured on Fe3Al (Fm-3m): saturation magnetisation 1.1 T (293 K).", "Measured on Fe3Al (Fm-3m): saturation magnetisation 1.4 T.", "Measured on Fe3Al (phase not stated): saturation magnetisation 1.4 T (13 wt% Al).", "Measured on Fe3Al (Fm-3m): saturation moment per atom 1.3 μB."], "ground_state": {"method": "r²SCAN", "program": "dft", "energy_above_hull_meV_per_atom": 19}, "notes_on_the_results": {"notes": ["By their coarse meshes of k-points, the list's energies can be several meV off.", "The polarisation is averaged over about 0.1 eV, and is negative since it favours the minority spin.", "The crystal lies 19 meV per atom above another structure of this formula, one from our own calculations in space group R-3m.", "This is the lowest state found from 14 collinear starts. The list's distances and energies, per Fe, are from rougher runs with fewer k-points, on the structure relaxed from parallel spins. With the two compared states relaxed and with the full k-points, the best other state of short period (spins opposed in none of the Fe1–Fe2 pairs at 2.44 Å, half of Fe2–Fe2 at 2.53 Å and all at 4.14 Å) lies 118 meV per Fe higher. An order that turns over less often, as with two layers up and two down, or unevenly, as with one spin in four, lies closer to parallel spins, at +105 meV per Fe with the full k-points, but isn't counted as the best other state. The list leaves out further states, from +157 up."]}}